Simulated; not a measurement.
{"formula": "MnCPH6Cl3", "space_group": "P1", "property": "orbital make-up of the electronic states", "method": {"name": "r²SCAN+rVV10, with Löwdin's projections of the states", "program": "our DFT code", "known_error": "In our tests on 61 crystals, our DFT code and VASP agreed within 0.05 eV on a centre and 1 point on a share nine times in ten, but another choice of orbitals often changes a share by 10 to 60% of itself, and typically moves a centre by 0.1 eV, or by 0.3 for an early metal's d and 0.7 for a metal's p."}, "notes": ["Our DFT code projects the states on free atoms' orbitals, made orthogonal by Löwdin's method, and our own script averages over energy, so counts and shares are approximate.", "A shell's centre is the mean energy of the middle 80% of its filled states, over all its element's atoms, and its marks are the means around their 10% and 90% points. Its count includes its share of the bonds, so a formally empty shell has one too.", "Energies are from the valence-band top, and states are counted down to −12 eV, or −17 for C 2p, P 3p and Cl 3p. A shell may have gaps between its marks, so its centre is a mean and needn't be a level. Weight in a distant band can pull a mark far out, and the centre too.", "The shares of the highest filled and the lowest empty state are means over any states that are degenerate with them. Those within 0.3 eV can differ, since a flatter band nearby can outweigh that state.", "The rest of the states lies in shells that aren't named, such as most elements' outer s, or in no orbital, as between the atoms. Most metals' empty p shells aren't projected on, so their neighbours' counts and shares take in part of that weight.", "The remaining notes are on the crystal's structure and ground state.", "Without a U, the gap in r²SCAN+rVV10 of a compound with moments on an open d shell can be several times too narrow.", "r²SCAN+rVV10 can choose the wrong magnetic order, or give one to a crystal that really has none."], "values": {"filled_shells": {"Mn 3d": {"electrons_per_atom": 5.2, "centre_eV": -2.05, "lower_mark_eV": -3.7, "upper_mark_eV": -0.2}, "C 2p": {"electrons_per_atom": 3.5, "centre_eV": null, "lower_mark_eV": null, "upper_mark_eV": -4.5}, "P 3p": {"electrons_per_atom": 2.9, "centre_eV": null, "lower_mark_eV": null, "upper_mark_eV": -4.5}, "H 1s": {"electrons_per_atom": 0.7, "centre_eV": -6.35, "lower_mark_eV": -11.3, "upper_mark_eV": -4.8}, "Cl 3p": {"electrons_per_atom": 5.7, "centre_eV": -2.62, "lower_mark_eV": -4.1, "upper_mark_eV": -1.2}}, "shares_within_0.3_eV_of_the_valence_band_top_percent": {"Mn 3d": 50, "Cl 3p": 48, "the rest": 2}, "shares_within_0.3_eV_of_the_conduction_band_bottom_percent": {"Mn 3d": 89, "Cl 3p": 3, "H 1s": 1, "P 3p": 1, "the rest": 6}, "shares_of_the_highest_filled_state_percent": {"Cl 3p": 50, "Mn 3d": 48, "the rest": 1}, "shares_of_the_lowest_empty_state_percent": {"Mn 3d": 81, "Cl 3p": 4, "H 1s": 4, "P 3p": 2, "the rest": 9}}, "structure": {"cell": {"a": 6.23, "b": 7.428, "c": 8.407, "alpha": 115.8, "beta": 98.65, "gamma": 93.97}, "sites": [["Mn", "1a", 0, 0, 0], ["Mn", "1a", 0.4977, 0.003, 0.9983], ["C", "1a", 0.1398, 0.3864, 0.7313], ["C", "1a", 0.6356, 0.7861, 0.4577], ["P", "1a", 0.3036, 0.2548, 0.5746], ["P", "1a", 0.7649, 0.636, 0.2793], ["H", "1a", 0.1518, 0.3347, 0.835], ["H", "1a", 0.2006, 0.5476, 0.7924], ["H", "1a", 0.2224, 0.0492, 0.476], ["H", "1a", 0.3175, 0.328, 0.4475], ["H", "1a", 0.4655, 0.7159, 0.4278], ["H", "1a", 0.5174, 0.2688, 0.664], ["H", "1a", 0.6427, 0.9365, 0.4654], ["H", "1a", 0.6506, 0.6028, 0.1104], ["H", "1a", 0.7217, 0.7943, 0.5838], ["H", "1a", 0.7898, 0.4497, 0.2788], ["H", "1a", 0.9702, 0.3567, 0.6602], ["H", "1a", 0.976, 0.7314, 0.2994], ["Cl", "1a", 0.1845, 0.8837, 0.7292], ["Cl", "1a", 0.2635, 0.8355, 0.1284], ["Cl", "1a", 0.3024, 0.3068, 0.1443], ["Cl", "1a", 0.6922, 0.7033, 0.8529], ["Cl", "1a", 0.7453, 0.1895, 0.8957], ["Cl", "1a", 0.8149, 0.1159, 0.2753]], "relaxed_in": "r²SCAN+rVV10", "starting_structure": "a calculated one from the Alexandria database"}, "ground_state": {"method": "r²SCAN+rVV10", "program": "our DFT code", "energy_above_hull_meV_per_atom": 0, "magnetic_order": "antiferromagnetic"}, "notes_on_the_results": {"notes": ["Part of C 2p lies far down, among the s bands, which pull its lower mark down to −7.5 eV, and can pull its centre too, which comes out at −5.60 eV, so neither is given as a value.", "Part of P 3p lies far down, among the s bands, which pull its lower mark down to −8.8 eV, and can pull its centre too, which comes out at −6.14 eV, so neither is given as a value.", "The remaining notes are on the crystal's structure and ground state.", "The crystal's relaxation began in space group P1 with 48 atoms in the primitive cell, and ended within 0.03 Å of a smaller cell in that group."]}, "run_times": {"this_property": ["Our DFT code, r²SCAN+rVV10 single point with density of states (48 atoms, 36 k-points, 315-point k-mesh for the density of states, spin-polarised): 15 min on 16 vCPUs (Intel Xeon)."]}}